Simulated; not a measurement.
{"formula": "CsMnIO6", "space_group": "P312", "property": "band gap", "method": {"name": "HSE06, without phonons or spin–orbit coupling, but for the values that name the coupling", "program": "dft", "known_error": "In our tests on 44 magnetic insulators of 3d metals, HSE06 missed the measured gap, mostly an edge of absorption, by 0.7 eV on average, and was usually too wide."}, "notes": ["Whether the gap is direct is judged in the zone of the magnetic cell, which is twice as large as the crystal's primitive cell and folds its bands.", "Excitations within a partly filled d shell can absorb light far below this gap.", "That is with the moments along c, and is only an estimate, since a magnet's band edges may be other states in the two methods.", "The remaining notes are on the crystal's structure and ground state.", "r²SCAN can choose the wrong magnetic order, or give one to a crystal that really has none."], "values": {"band_gap_eV": 4.08, "gap_type": "indirect", "least_direct_gap_eV": 4.13, "band_gap_with_spin_orbit_eV": 4.07}, "structure": {"cell": {"a": 5.039, "c": 6.857}, "sites": [["Cs", "1a", 0, 0, 0], ["Mn", "1d", "1/3", "2/3", 0.5], ["I", "1f", "2/3", "1/3", 0.5], ["O", "6l", 0.3821, 0.0019, 0.6549]], "relaxed_in": "r²SCAN", "starting_structure": "a calculated one, made by putting other elements into a structure from the Materials Project or the Crystallography Open Database and relaxing it with the learned potential PET-OMat"}, "ground_state": {"method": "r²SCAN", "program": "dft", "energy_above_hull_meV_per_atom": 0, "band_gap_eV": 2.45, "band_gap_with_spin_orbit_eV": 2.44, "magnetic_order": "antiferromagnetic"}, "notes_on_the_results": {"notes": ["The gap with spin–orbit coupling is HSE06's, less the 0.01 eV that the coupling takes from the gap in r²SCAN on this structure."]}, "run_times": {"this_property": ["HSE06 single point with band energies (18 atoms, 24 k-points, bands at 6 k-points, spin-polarised): 69 s on 16 vCPUs (Intel Xeon)."]}}